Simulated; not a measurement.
{"formula": "V2WCr2", "space_group": "Cmcm", "property": "magnetic ground state among collinear orders", "method": {"name": "r²SCAN", "program": "dft", "known_error": "On metals of V to Ni other than oxides and halides in our tests, it told rightly whether a magnet has a net moment or is an antiferromagnet in 82 of 96, made strong magnets' net moments 14% too large on average, and gave moments to 13 of 22 that have no magnetic order. Its competing phases and elements may have used any of our builds. Put on one zero, their energies agreed within 0.13 meV per atom in nine of ten, but about one magnetic run in fifty ended in another state."}, "notes": ["The moments are spins alone, and a site's is that within a sphere whose radius is about 0.4 of its atom's shortest bond.", "A label such as V1 counts that element's sites, in the structure's order.", "The values with spin–orbit coupling rest on a further run, with no atom moved and the spins started along c. All the others leave it out.", "Moments that are too large can reverse the polarisation's sign, as they do in iron.", "r²SCAN puts the magnetic metals Cr, Fe and Co too low in energy beside many of their compounds, so one that has been made can seem unstable, most of all where that element is among its competing phases.", "In our tests r²SCAN made most magnetic metals' net moments too large, a few by over half. A weak moment can be several times too large, and even a large one may not be real."], "caution": "Some of these results are doubtful; see the notes after them.", "structure": {"cell": {"a": 2.968, "b": 20.989, "c": 4.218}, "sites": [["V", "4c", 0, 0.0488, 0.25], ["V", "4c", 0, 0.2474, 0.25], ["W", "4c", 0, 0.8519, 0.25], ["Cr", "4c", 0, 0.4518, 0.25], ["Cr", "4c", 0, 0.6489, 0.25]], "relaxed_in": "r²SCAN", "starting_structure": "a calculated one from the Alexandria database"}, "values": {"magnetic_order": "ferrimagnetic", "kind_of_order_is_decided_in_this_method": true, "net_moment_μB_per_formula_unit": 0.48, "magnetisation_T": 0.085, "site_moments_μB": {"V1": -0.91, "V2": -0.21, "W": -0.24, "Cr1": 1.27, "Cr2": 0.72}, "spin_polarisation_at_fermi_level_percent": -25, "with_spin_orbit": {"sizes_of_spin_moments_μB": {"V": {"from": 0.24, "to": 0.9}, "W": 0.24, "Cr": {"from": 0.72, "to": 1.25}}, "net_spin_moment_μB_per_formula_unit": 0.44}, "without_it_on_the_same_k_points": {"sizes_of_spin_moments_μB": {"V": {"from": 0.25, "to": 0.9}, "W": 0.24, "Cr": {"from": 0.72, "to": 1.25}}, "net_spin_moment_μB_per_formula_unit": 0.42}, "list_of_orders": [{"order": "the ground state's order (spins opposed in all of the Cr1–V1 pairs at 2.52 Å and none of the Cr2–Cr2 pairs at 4.97 Å)", "energy_meV_per_magnetic_atom": 0}, {"order": "spins opposed in all of the Cr1–V1 pairs at 2.52 Å and all of the Cr2–Cr2 pairs at 4.97 Å (0.5 to 1.1 μB on Cr)", "energy_meV_per_magnetic_atom": 5.6}, {"order": "no moments", "energy_meV_per_magnetic_atom": 10.6}]}, "ground_state": {"method": "r²SCAN", "program": "dft", "energy_above_hull_meV_per_atom": 67}, "notes_on_the_results": {"notes": ["By their coarse meshes of k-points, the list's energies can be several meV off.", "The polarisation is averaged over about 0.1 eV, and is negative since it favours the minority spin.", "Spins are opposed in all of the Cr1–V1 pairs at 2.52 Å and in all of the Cr2–V1 pairs at 2.57 Å.", "This is the lowest state found from 52 collinear starts. The list's distances and energies, per magnetic atom, are from rougher runs with fewer k-points, on the structure relaxed from parallel spins. Some spins of a parallel start turned over by themselves, so there is no relaxed parallel state to compare with. The atoms that count as magnetic here are half of the V and all of the Cr."]}}